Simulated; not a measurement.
{"formula": "MnNi6Zn2", "space_group": "Fmmm", "property": "plasma frequency and Fermi velocity", "method": {"name": "r²SCAN", "program": "The DFT code and BoltzTraP2 26.3.1", "known_error": "In our tests on 28 metals, its plasma frequencies missed the measured ones by 13% in the median and were mostly too high, most of all in the magnets Fe and FeSn, at 1.7 and 2.6 times the measured."}, "notes": ["BoltzTraP2 interpolated the bands from 938 irreducible k-points. The sums over the Fermi surface are at 300 K, without spin–orbit coupling. The plasma frequency is Drude's, unscreened. All electrons are taken to have one mean free path λ, which isn't calculated. Correlations that make electrons heavier are left out.", "These are the figures of the magnetic order that is given, and can change much with that order.", "The remaining notes are on the crystal's structure and ground state.", "r²SCAN can give a metal moments that are too large, or that the real one lacks, and can choose the wrong order."], "structure": {"cell": {"a": 3.633, "b": 10.298, "c": 10.9}, "sites": [["Mn", "4a", 0, 0, 0], ["Ni", "8h", 0, 0.3306, 0], ["Ni", "16m", 0, 0.1713, 0.1654], ["Zn", "8i", 0, 0, 0.3319]], "relaxed_in": "r²SCAN", "starting_structure": "a calculated one from the Alexandria database"}, "values": {"plasma_frequency_eV": 5.03, "rms_fermi_velocity_1e5_m_per_s": 3.63, "resistivity_times_mean_free_path_1e-16_ohm_m2": 9.34, "lowest_plasma_frequency_eV": 4.94, "highest_plasma_frequency_eV": 5.18, "resistivity_times_mean_free_path_along_best_axis_1e-16_ohm_m2": 8.58, "resistivity_times_mean_free_path_along_worst_axis_1e-16_ohm_m2": 10.5, "spin_polarisation_of_current_percent": 57}, "ground_state": {"method": "r²SCAN", "program": "dft", "energy_above_hull_meV_per_atom": 71, "magnetic_order": "ferromagnetic"}, "notes_on_the_results": {"notes": ["The plasma frequency is 5.18 eV along c, 4.98 along b and 4.94 along a, with a root mean square of 5.03.", "The resistivity times λ is 8.58 × 10⁻¹⁶ Ω m² along c, 9.11 along a and 10.5 along b, with a harmonic mean of 9.34.", "The mean plasma frequency is 4.45 eV for the majority spin and 2.35 eV for the minority spin, which add in squares. In these sums the two spins have 0.20 and 0.63 states per eV and atom, with root-mean-square velocities of 6.55 and 1.94 × 10⁵ m/s. With one relaxation time, the current's spin polarisation is 57%, in favour of the majority spin."]}, "run_times": {"this_property": ["r²SCAN single point with band energies, 6 runs (9 atoms, 900 k-points, spin-polarised): from 21 s (bands at 320 k-points) to 58 s (bands at 350 k-points) on 16 vCPUs, summing to 3.1 min.", "BoltzTraP2, band interpolation and Boltzmann transport, 3 runs (9 atoms, 13 bands): from 17 s (168 irreducible k-points) to 24 s (938 irreducible k-points) on 4 vCPUs (AMD EPYC), summing to 60 s.", "Together these used 54 vCPU-minutes."]}}